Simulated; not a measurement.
{"formula": "SiAs", "space_group": "R-3m", "property": "effective masses", "method": {"name": "r²SCAN+rVV10 without spin–orbit coupling or phonons, as the bare bands' conductivity masses, averaged over each edge's carriers at 300 K", "program": "The DFT code and BoltzTraP2 26.3.1", "known_error": "In our tests against HSE06 with spin–orbit coupling, r²SCAN's mean masses were 8% off for the electrons of 12 semiconductors and 13% off for the holes of nine, which were mostly too light."}, "notes": ["A carrier's mass is the harmonic mean over directions.", "The distance to the next band is the least at one k-point, among the states within 0.1 eV of the edge.", "Coordinates of k are in the reciprocal axes of the conventional cell."], "caution": "The crystal's structure or ground state is in some doubt; see the notes after the results.", "values": {"electron_mass_mₑ": 0.31, "electron_masses_by_direction_mₑ": {"in the ab plane": 0.29, "along c": 0.35}, "electron_density_of_states_mass_mₑ": 1.2, "effective_density_of_conduction_states_at_300_K_per_cm3": 3.1e+19, "conduction_bottom_at": "zone-boundary point k = (0.5, 0, 0.5)", "distance_to_the_next_conduction_band_eV": 0.15, "hole_mass_mₑ": 0.31, "hole_masses_by_direction_mₑ": {"in the ab plane": 0.84, "along c": 0.14}, "hole_density_of_states_mass_mₑ": 0.45, "effective_density_of_valence_states_at_300_K_per_cm3": 7.6e+18, "valence_top_at": "zone-boundary point k = (0, 0, 1.5)", "distance_to_the_next_valence_band_eV": 1.19}, "structure": {"cell": {"a": 3.675, "c": 23.364}, "sites": [["Si", "6c", 0, 0, 0.0497], ["As", "6c", 0, 0, 0.2378]], "relaxed_in": "r²SCAN+rVV10", "starting_structure": "a calculated one from the Alexandria database"}, "ground_state": {"method": "r²SCAN+rVV10", "program": "dft", "energy_above_hull_meV_per_atom": 15, "magnetic_order": "none"}, "notes_on_the_results": {"notes": ["The remaining notes are on the crystal's structure and ground state.", "The crystal's relaxation began in space group C2/m with 4 atoms in the primitive cell, and ended within 0.03 Å of the higher symmetry of space group R-3m.", "The crystal lies 15 meV per atom above another structure of this formula, one built by analogy with a form of SiP, in space group Cmc2_1.", "At its size, the gap in r²SCAN+rVV10 is typically 20 to 40% too narrow, by our tests, and can be under half the real one."]}, "run_times": {"this_property": ["r²SCAN+rVV10 single point with band energies, 6 runs (4 atoms, 338 k-points): from 6 s (bands at 80 k-points) to 12 s (bands at 320 k-points) on 4 vCPUs (AMD EPYC), summing to 55 s.", "BoltzTraP2, band interpolation and Boltzmann transport (4 atoms, 4 bands, 626 irreducible k-points): 50 s on 4 vCPUs (AMD EPYC).", "Together these used 7.0 vCPU-minutes."]}}